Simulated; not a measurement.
{"material": "amorphous SiO₂/largely crystalline HfO₂ with an oxide layer of 75% Ac and 25% Eu", "family": "dipole layers between amorphous silica and largely crystalline hafnia", "design": {"dopant": "Eu", "codopant": "Ac", "share": 75}, "added_cations_1e14_per_cm2": {"Ac": 5.44, "Eu": 1.81}, "method": "Learned potentials made this structure. NEP89 quenched the two films, and PET-MAD relaxed them, and then, with every mass set to 25 u, melted the middle of the stack at 5000 K, held it at 3200 K for 4.5 ps, cooled it to 1400 K in 9 ps and then to 100 K, and relaxed it. r²SCAN in VASP at 420 eV (PAW, Γ point, dipole correction) then relaxed it for up to 12 steps, towards 0.12 eV/Å. Atoms tagged 0 stayed where the potentials put them, and those tagged 2 moved as one body. A threshold shift is the vacuum step of a blank, which is the same stack with a layer of HfO₂, less this stack's. The learned potential is poor for open 4f shells, so it melted Y in place of Eu, and only the DFT relaxation tells the two apart. There Eu is trivalent, with its 4f electrons held in the core, so their levels are left out of the gap. Our DFT code has no PAW file of Eu, Gd or Yb with 4f in the core, so VASP calculated these cells. The undoped ones are our DFT code's.", "check_against_measurements": "This method missed its check: for six elements, differences between mean shifts were 0.32 V off, where 0.25 was allowed and predicting no change gives 0.44. That supports a large change's direction, and not its size. The other quantities are unchecked. No measured shift was compared for Ac. No measured shift was compared for Eu.", "limits": "There is no silicon channel, gate metal or fixed charge, and the layer was put at the interface by hand. The potentials have no explicit long-range electrostatics. PET-MAD's energies favour large dipoles more than r²SCAN's do, so it probably exaggerates differences between layers. The slab's free faces can set its gap. The melt's height is fixed by an assumed volume for each oxide, which the added thickness mostly repeats.", "note": "This is one small glass. Its step scatters from glass to glass by 0.6 to 1.2 V, depending on the layer, so only the mean of many is a prediction. A state's shares are of its weight inside VASP's PAW spheres, and another division would give other shares.", "zero_of_the_shifts": "The blank only adds HfO₂ to HfO₂, which should shift nothing, yet its vacuum step lies 0.26 ± 0.05 V from that of the stack with no layer, for an unknown cause. So the zero of these shifts is unsure by about that much, and those from the blank were mostly more negative than the measured ones.", "threshold_shift_of_all_cells_V": {"mean": -0.591, "standard_error": 0.068, "cells": 127, "mean_from_the_stack_with_no_layer": -0.326}, "r2SCAN": {"vacuum_step_hafnia_less_silica_eV": -2.205, "slab_gap_eV": 4.098, "highest_filled_state_shares": {"O": 0.96, "Si": 0.01, "Hf": 0.0, "Eu": 0.0, "Ac": 0.04}, "lowest_empty_state_shares": {"O": 0.14, "Si": 0.0, "Hf": 0.86, "Eu": 0.0, "Ac": 0.0}, "threshold_shift_V": 0.347, "largest_force_left_eV_per_angstrom": 0.777, "dopants": {"Ac": {"effective_coordination_number": 5.05, "oxygen_bond_angstrom": 2.506, "share_of_its_oxygens_on_Si": 0.56, "share_of_its_oxygens_on_Hf": 0.4}, "Eu": {"effective_coordination_number": 5.12, "oxygen_bond_angstrom": 2.274, "share_of_its_oxygens_on_Si": 0.5, "share_of_its_oxygens_on_Hf": 0.4}}, "Si_O_Si_bridges": 42, "oxygens_on_one_Si": 12, "O_O_bonds": 0}, "structure_from_the_learned_potentials": {"cell_angstrom": [10.5, 10.5, 30.0], "elements": "O O Si O Si O O O O O Si Si O O O O O O O Si O O Si O O O O O Si O O O O Si O Si O Si O O Si O O O Si O O O Si O Si Si Si Si Si O O O O O O O O O Si Si Si Si O Si O Si Hf O O O Hf Hf O O O O O O Hf Hf O O O O O O O O O O O O O O O Hf Hf O O Hf Hf O O Hf Hf O O O Hf O O Hf Hf Hf O Hf O O O O O Hf O O Hf Hf O Hf O O O O Hf Hf O O Hf Hf O Eu O O Ac Ac O O O O O Ac O O O Ac Eu O Ac Ac", "tags": "00010011011110000011101100110101000001010110010010111111110011111000000011221221212122212111122122222211211112222122112211212112221121111212111211111111111111111111", "positions_angstrom": [[3.497, 2.172, 6.367], [4.709, 10.22, 8.694], [0.591, 2.062, 8.729], [7.462, 2.585, 9.273], [2.102, 1.363, 6.377], [1.678, 7.81, 5.269], [0.746, 2.094, 10.333], [5.825, 6.13, 12.53], [9.574, 1.588, 8.385], [8.214, 0.616, 10.756], [7.019, 4.02, 9.773], [10.035, 6.583, 12.182], [5.748, 3.986, 10.722], [1.025, 2.388, 5.712], [9.637, 4.157, 6.46], [4.038, 8.484, 5.921], [7.383, 0.137, 8.336], [5.687, 0.768, 6.527], [4.366, 1.085, 13.583], [5.004, 5.016, 11.729], [10.027, 6.42, 10.587], [10.448, 8.305, 9.002], [4.355, 1.023, 9.621], [8.152, 4.495, 10.869], [1.365, 6.654, 7.65], [8.922, 6.267, 8.081], [7.946, 7.889, 9.893], [2.298, 7.706, 9.921], [2.509, 8.99, 6.027], [0.755, 10.242, 11.656], [2.26, 10.498, 5.502], [2.886, 0.771, 10.236], [4.19, 7.248, 8.298], [8.236, 1.189, 9.204], [9.948, 6.637, 5.734], [6.011, 10.142, 7.668], [7.526, 5.428, 6.04], [3.846, 7.218, 9.921], [5.747, 3.474, 6.442], [9.134, 2.491, 12.378], [4.978, 2.168, 6.982], [8.548, 10.402, 13.242], [0.852, 7.099, 12.957], [4.911, 2.234, 8.625], [9.001, 5.64, 6.589], [6.711, 1.702, 12.885], [5.216, 6.1, 6.402], [1.629, 1.094, 7.926], [1.594, 0.996, 11.206], [0.963, 3.523, 8.089], [5.134, 2.06, 12.461], [9.285, 7.223, 9.35], [7.315, 3.631, 15.129], [2.719, 1.131, 13.988], [8.202, 1.15, 12.314], [3.879, 5.757, 10.763], [4.777, 8.226, 10.709], [2.065, 1.79, 12.591], [6.573, 4.87, 8.495], [2.074, 9.091, 7.58], [5.797, 3.178, 15.307], [5.163, 1.292, 11.021], [9.865, 4.999, 12.715], [7.891, 4.79, 16.104], [8.608, 4.032, 12.35], [6.244, 4.941, 6.888], [4.938, 7.596, 6.93], [1.471, 7.997, 8.575], [6.199, 8.6, 7.202], [1.042, 6.544, 6.051], [1.518, 5.007, 5.767], [0.704, 3.779, 6.487], [9.888, 9.292, 20.633], [3.121, 5.474, 15.064], [6.386, 6.507, 22.916], [9.886, 3.984, 22.726], [4.791, 6.113, 19.209], [8.135, 5.392, 23.208], [8.131, 9.271, 24.661], [10.334, 10.02, 18.793], [6.386, 3.983, 22.724], [10.109, 6.659, 18.856], [2.885, 6.506, 22.917], [8.426, 8.035, 20.219], [4.635, 5.393, 23.208], [1.134, 0.144, 23.193], [8.138, 6.832, 24.728], [8.185, 5.218, 21.047], [9.884, 1.264, 22.907], [8.054, 7.362, 17.411], [1.046, 7.998, 20.665], [0.331, 4.332, 15.658], [6.187, 7.375, 19.756], [4.633, 9.272, 24.665], [4.635, 6.831, 24.731], [0.902, 2.62, 20.457], [6.382, 9.235, 22.712], [4.633, 4.018, 24.677], [9.885, 6.51, 22.906], [4.633, 1.576, 24.722], [9.885, 9.238, 22.71], [6.386, 7.982, 24.298], [1.512, 6.53, 19.332], [4.635, 10.108, 20.96], [2.885, 9.233, 22.711], [8.087, 6.304, 19.117], [9.692, 3.757, 20.591], [8.129, 2.596, 20.625], [4.566, 4.976, 21.016], [1.134, 5.392, 23.206], [9.885, 7.98, 24.293], [1.136, 4.018, 24.678], [1.134, 1.576, 24.724], [2.91, 4.968, 18.919], [2.885, 7.981, 24.298], [2.884, 1.259, 22.906], [2.814, 10.275, 18.939], [4.562, 0.887, 19.061], [9.885, 2.726, 24.306], [6.384, 2.725, 24.304], [2.883, 2.336, 18.896], [1.172, 1.147, 19.078], [8.134, 4.018, 24.68], [9.589, 8.525, 15.321], [2.883, 3.982, 22.722], [2.578, 2.375, 15.013], [5.827, 8.732, 15.14], [4.633, 0.143, 23.192], [1.13, 6.831, 24.728], [6.384, 1.259, 22.91], [6.474, 3.665, 20.679], [2.805, 3.704, 20.508], [8.134, 1.576, 24.726], [2.758, 9.165, 20.649], [1.166, 0.035, 21.039], [4.715, 6.228, 17.233], [1.208, 5.107, 20.928], [1.133, 9.271, 24.664], [9.605, 3.489, 16.85], [8.134, 0.146, 23.192], [6.441, 4.82, 19.026], [6.242, 10.28, 18.871], [6.63, 9.224, 20.489], [2.885, 2.725, 24.302], [2.093, 10.2, 14.365], [0.1, 9.238, 13.474], [8.256, 2.358, 15.639], [4.79, 1.335, 17.132], [3.488, 7.617, 15.843], [3.831, 3.675, 16.668], [1.698, 7.508, 17.482], [4.932, 2.435, 20.329], [8.803, 7.479, 12.756], [4.464, 3.601, 12.63], [8.195, 10.387, 21.108], [1.649, 4.378, 13.731], [7.584, 4.191, 13.596], [9.252, 4.334, 18.682], [3.385, 7.486, 19.78], [6.315, 0.525, 15.571], [10.117, 8.325, 17.363], [0.216, 2.054, 17.623], [7.614, 7.076, 15.123], [6.761, 8.49, 11.677]]}, "structure_after_r2SCAN": {"cell_angstrom": [10.5, 10.5, 30.0], "elements": "O O Si O Si O O O O O Si Si O O O O O O O Si O O Si O O O O O Si O O O O Si O Si O Si O O Si O O O Si O O O Si O Si Si Si Si Si O O O O O O O O O Si Si Si Si O Si O Si Hf O O O Hf Hf O O O O O O Hf Hf O O O O O O O O O O O O O O O Hf Hf O O Hf Hf O O Hf Hf O O O Hf O O Hf Hf Hf O Hf O O O O O Hf O O Hf Hf O Hf O O O O Hf Hf O O Hf Hf O Eu O O Ac Ac O O O O O Ac O O O Ac Eu O Ac Ac", "tags": "00010011011110000011101100110101000001010110010010111111110011111000000011221221212122212111122122222211211112222122112211212112221121111212111211111111111111111111", "positions_angstrom": [[3.497, 2.172, 6.367], [4.709, 10.22, 8.694], [0.591, 2.062, 8.729], [7.457, 2.58, 9.284], [2.102, 1.363, 6.377], [1.678, 7.81, 5.269], [0.834, 2.164, 10.317], [5.834, 6.132, 12.658], [9.574, 1.588, 8.385], [8.261, 0.567, 10.706], [7.108, 4.046, 9.757], [10.319, 6.49, 12.084], [5.91, 4.076, 10.787], [1.025, 2.388, 5.712], [9.637, 4.157, 6.46], [4.038, 8.484, 5.921], [7.383, 0.137, 8.336], [5.687, 0.768, 6.527], [4.529, 0.997, 13.48], [5.081, 5.026, 11.782], [10.184, 6.376, 10.494], [10.448, 8.305, 9.002], [4.414, 1.022, 9.621], [8.332, 4.484, 10.765], [1.365, 6.654, 7.65], [8.922, 6.267, 8.081], [7.99, 7.799, 9.986], [2.324, 7.691, 9.912], [2.509, 8.99, 6.027], [0.754, 10.249, 11.444], [2.26, 10.498, 5.502], [2.949, 0.787, 10.21], [4.19, 7.248, 8.298], [8.236, 1.189, 9.204], [9.948, 6.637, 5.734], [6.011, 10.142, 7.668], [7.526, 5.428, 6.04], [3.882, 7.222, 9.944], [5.747, 3.474, 6.442], [9.316, 2.434, 12.215], [4.978, 2.168, 6.982], [8.622, 10.429, 13.174], [1.148, 7.019, 12.834], [4.911, 2.234, 8.625], [9.001, 5.64, 6.589], [6.88, 1.788, 12.782], [5.216, 6.1, 6.402], [1.629, 1.094, 7.926], [1.644, 0.999, 11.132], [0.963, 3.523, 8.089], [5.288, 2.011, 12.428], [9.314, 7.2, 9.364], [8.01, 3.558, 15.041], [2.91, 1.002, 13.902], [8.31, 1.159, 12.218], [3.926, 5.738, 10.813], [4.805, 8.213, 10.769], [2.15, 1.684, 12.557], [6.573, 4.87, 8.495], [2.074, 9.091, 7.58], [6.544, 2.997, 15.256], [5.273, 1.298, 10.971], [10.252, 4.865, 12.489], [8.569, 4.705, 16.045], [8.908, 4.0, 12.196], [6.244, 4.941, 6.888], [4.938, 7.596, 6.93], [1.471, 7.997, 8.575], [6.199, 8.6, 7.202], [1.042, 6.544, 6.051], [1.518, 5.007, 5.767], [0.704, 3.779, 6.487], [10.915, 8.992, 20.212], [3.671, 5.308, 14.728], [7.436, 6.55, 22.488], [10.936, 4.027, 22.298], [5.794, 6.226, 18.614], [9.186, 5.435, 22.78], [9.182, 9.314, 24.233], [11.307, 9.998, 18.486], [7.436, 4.026, 22.296], [11.027, 7.3, 18.96], [3.936, 6.55, 22.489], [9.157, 7.984, 20.342], [5.685, 5.436, 22.78], [2.184, 0.187, 22.765], [9.189, 6.875, 24.3], [9.199, 5.194, 20.722], [10.935, 1.307, 22.48], [9.051, 7.338, 17.227], [2.235, 7.985, 20.465], [0.997, 4.424, 15.505], [7.045, 7.64, 19.136], [5.683, 9.315, 24.237], [5.686, 6.874, 24.303], [1.939, 2.655, 20.286], [7.433, 9.278, 22.284], [5.684, 4.061, 24.249], [10.936, 6.553, 22.478], [5.683, 1.619, 24.294], [10.936, 9.281, 22.282], [7.436, 8.025, 23.87], [2.508, 6.617, 18.964], [5.66, 10.185, 20.561], [3.936, 9.276, 22.283], [9.043, 6.499, 18.996], [10.725, 3.777, 20.166], [9.112, 2.702, 19.985], [5.594, 5.094, 20.597], [2.184, 5.435, 22.778], [10.936, 8.023, 23.865], [2.186, 4.061, 24.25], [2.185, 1.619, 24.296], [3.927, 5.04, 18.493], [3.936, 8.024, 23.87], [3.934, 1.302, 22.478], [3.732, 10.344, 18.602], [5.47, 0.942, 18.651], [10.935, 2.769, 23.878], [7.435, 2.768, 23.876], [3.754, 2.381, 18.58], [2.061, 1.178, 18.896], [9.184, 4.061, 24.252], [9.784, 8.937, 15.22], [3.934, 4.026, 22.294], [2.762, 2.218, 14.949], [6.383, 8.742, 14.584], [5.684, 0.186, 22.764], [2.18, 6.874, 24.3], [7.435, 1.302, 22.482], [7.457, 3.766, 20.24], [3.848, 3.791, 20.099], [9.185, 1.619, 24.298], [3.805, 9.191, 20.239], [2.159, 0.005, 20.668], [5.78, 6.386, 16.651], [2.246, 5.17, 20.509], [2.184, 9.314, 24.236], [10.326, 3.637, 16.713], [9.185, 0.189, 22.764], [7.478, 5.012, 18.684], [7.256, 10.487, 18.446], [7.639, 9.393, 20.097], [3.935, 2.768, 23.874], [2.302, 10.046, 14.231], [0.26, 9.18, 13.267], [9.109, 2.378, 15.42], [5.438, 1.195, 16.738], [4.172, 7.507, 15.161], [4.393, 3.504, 16.248], [2.496, 7.351, 17.039], [5.898, 2.578, 19.834], [9.105, 7.353, 12.755], [4.586, 3.539, 12.618], [9.285, 10.403, 20.676], [2.069, 4.297, 13.422], [8.029, 4.271, 13.535], [10.41, 4.794, 18.431], [4.329, 7.546, 19.225], [7.364, 0.345, 15.522], [10.999, 8.448, 16.945], [0.84, 2.268, 17.756], [8.044, 6.994, 15.139], [6.82, 8.422, 11.837]]}, "run_times": ["melt and quench of 2 cells with the learned potential PET-MAD, 64 runs (164 atoms): 3,180 to 7,196 s each on 4 vCPUs (AMD EPYC).", "r²SCAN relaxation in VASP, 128 runs (164 atoms): 1,221 to 12,076 s each on 16 vCPUs (AMD EPYC, Intel Xeon).", "HSE06 single point in VASP, 4 runs (164 atoms): 1,514 to 2,201 s each on 16 vCPUs (AMD EPYC)."]}